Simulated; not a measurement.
{"formula": "BaZnO2", "space_group": "P3_121", "property": "piezoelectric response", "method": {"name": "r²SCAN, from the Berry phases and stresses of strained cells, the Born charges and the vibrations at Γ, at 0 K", "program": "dft", "known_error": "In our tests of r²SCAN on three crystals like wurtzite, d₃₃ was 2 to 20% from the measured one, and a soft crystal's coefficients, or those whose electrons' and atoms' parts largely cancel, can be much further off."}, "notes": ["The coefficients are the independent ones of one domain, in Voigt's notation, with x along a and y in the plane of a and b. e is for a held strain, and d for a free crystal.", "The remaining notes are on the crystal's structure and ground state.", "The gap in r²SCAN is typically 20 to 30% too narrow, by our tests."], "structure": {"cell": {"a": 5.881, "c": 6.729}, "sites": [["Ba", "3a", 0.346, 0, "1/3"], ["Zn", "3b", 0.4162, 0, "5/6"], ["O", "6c", 0.1272, 0.7036, 0.9593]], "relaxed_in": "r²SCAN", "starting_structure": "a measured one from the Crystallography Open Database"}, "values": {"largest_longitudinal_e_C_per_m2": 0.73, "largest_longitudinal_d_pC_per_N": 11.4, "largest_shear_d_pC_per_N": 22.9, "size_of_hydrostatic_d_pC_per_N": 0.0, "largest_longitudinal_g_mV_m_per_N": 85.1, "largest_thickness_coupling_k2_percent": 3.2, "largest_shear_thickness_coupling_k2_percent": 12.6, "largest_clamped_film_e31f_C_per_m2": 1.15, "largest_harvesting_figure_GPa": 10.9, "e_C_per_m2": {"e11": 0.73, "e14": 0.13}, "d_pC_per_N": {"d11": 11.4, "d14": 3.3}, "elastic_constants_GPa": {"C11": 139, "C12": 74.6, "C13": 69.3, "C33": 135, "C44": 42.4, "C14": -0.7}}, "ground_state": {"method": "r²SCAN", "program": "dft", "energy_above_hull_meV_per_atom": 0, "magnetic_order": "none"}, "notes_on_the_results": {"notes": ["The longitudinal e is largest in size along a, at +0.73 C/m². Of that, −0.30 comes from the electrons with the atoms held, and +1.03 from the atoms' shifts.", "A plate's most nearly longitudinal thickness vibration has a coupling k² of up to 3.2%, with the plate's normal along a. Along it, the static permittivity with the cell held is 13.2, and the stiffness against stretching is 139 GPa. A shear thickness vibration's k² is up to 12.6%, with the normal along (x, y, z) = (0.00, 1.00, 0.08).", "In a film that its substrate holds in the plane, the transverse coefficient e₃₁,f, which is the charge on its faces for a stretch in the plane, is up to 1.15 C/m² in size, with the film's normal along a. The harvesting figure e₃₁,f²/ε is up to 10.9 GPa, with the normal along a, where the film's relative permittivity is 13.6.", "In size, the largest longitudinal d is 11.4 pC/N, along a. The largest voltage coefficient g of a plate with electrodes on its faces, which is d over the free crystal's permittivity, both along its normal, is 85.1 mV m/N, along a. The largest shear coefficient of any cut is 22.9 pC/N in size, with the field along (x, y, z) = (0.00, 1.00, 0.07), and the shear in a plane that contains the field. The crystal isn't polar, so an equal pressure on all sides gives no polarisation."]}, "run_times": {"this_property": ["r²SCAN DFPT Γ-point phonons, permittivity and Born charges with their ground state (12 atoms, 100 k-points, 144-point k-mesh for the field's response in a reduced basis): 3.6 min on 16 vCPUs (AMD EPYC).", "r²SCAN single point with Berry-phase polarisation, 5 runs (12 atoms, 100 k-points): 30 to 59 s each on 4 vCPUs (AMD EPYC), summing to 4.1 min.", "Together these used 74 vCPU-minutes."]}}